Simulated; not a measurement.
{"formula": "LaScGa3", "space_group": "Cmcm", "property": "Bader charges", "method": {"name": "r²SCAN, with Bader's analysis of the density", "program": "our DFT code", "known_error": "In our tests on over 100 crystals, our DFT code's and VASP's mean charges of an element differed by 0.01 e in the median, and by about 0.3 e at most, in perchlorates, where our DFT code's match a calculation with all the electrons."}, "notes": ["Sites are numbered by element in the order of the structure's list, and are given only where an element's atoms differ by 0.05 e or more.", "A Bader charge is not an oxidation state: in a salt it's usually smaller, and in an alloy it also counts how the atoms share the space.", "Our own script averages the atoms' charges, and gives any maximum of the density on a bond between two like atoms of a non-metal or metalloid to those atoms.", "Electrons between the atoms, as in an electride, count as an atom's unless the density has a maximum there."], "structure": {"cell": {"a": 4.307, "b": 25.057, "c": 4.159}, "sites": [["La", "4c", 0, 0.0772, 0.25], ["Sc", "4c", 0, 0.7956, 0.25], ["Ga", "4c", 0, 0.3739, 0.25], ["Ga", "4c", 0, 0.4748, 0.25], ["Ga", "4c", 0, 0.6834, 0.25]], "relaxed_in": "r²SCAN", "starting_structure": "a calculated one from the Alexandria database"}, "values": {"mean_charges_e": {"La": 1.43, "Sc": 1.52, "Ga": -0.98}, "charges_of_unlike_sites_e": {"Ga1": -0.94, "Ga2": -0.7, "Ga3": -1.3}, "mean_basin_volumes_Å3": {"La": 23.2, "Sc": 13.7, "Ga": 25.1}}, "ground_state": {"method": "r²SCAN", "program": "our DFT code", "energy_above_hull_meV_per_atom": 39, "magnetic_order": "none"}, "run_times": {"this_property": ["Our DFT code, r²SCAN single point with Bader charges (10 atoms, 384 k-points): 44 s on 4 vCPUs (AMD EPYC)."]}}